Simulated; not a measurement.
{"formula": "Ti2AuGa", "space_group": "P4/mmm", "property": "optical response and colour of a metal", "method": {"name": "r²SCAN", "program": "dft", "known_error": "In our tests on 21 metals, its reflectance near 633 nm missed the measured one by 4 percentage points in the median, but by 19 to 28 in copper, TiN and AuAl₂, and in an earlier test by 38 in VN."}, "notes": ["The spectrum is that of independent particles, without local fields or spin–orbit coupling. The free electrons' damping isn't calculated, but taken as 0.1 eV. The transitions between bands are smeared by 0.1 eV, and their lifetimes, which would smooth peaks and dips, are left out.", "A reflectance is a flat surface's at normal incidence, and the colour is that of its mirror reflection in daylight. They and ε are means over polarisations. The film is free-standing and has that mean ε, and the sunlight is AM1.5G. The sphere is far smaller than the wavelength, and a value for a range is a mean over photon energy.", "r²SCAN puts the filled d bands of Au too high, so any transitions from them begin too low, in a true metal by some tenths of an eV. These are the figures of the magnetic order that is given, and can change much with that order. The plasma energy and colour can be far off if the moments are false.", "The lowest plasmon is taken as the first energy at which ε₁ rises through zero with an ε₂ under 2, or under 5 if that zero is sharp. The strongest peak of energy loss can lie far higher. Over 8 eV ε₁ often grazes zero, so the plasmon can be many eV wide, and another zero could have counted. Its energy hasn't been tested against measurement.", "The remaining notes are on the crystal's structure and ground state.", "r²SCAN can give a metal moments that are too large, or that the real one lacks, and can choose the wrong order."], "caution": "The crystal's structure or ground state is in some doubt; see the notes after the results.", "values": {"unscreened_plasma_energy_of_free_electrons_eV": 4.27, "least_unscreened_plasma_energy_over_polarisations_eV": 2.68, "polarisation_of_plasmon_and_onset": "across c", "lowest_plasmon_eV": 13.46, "interband_onset_eV": null, "reflectance_percent": {"450 nm": 49, "550 nm": 50, "633 nm": 49, "650 nm": 49}, "permittivity_at_633_nm": {"ε1": 2.9, "ε2": 17}, "interband_ε2": {"0.5 eV": 41, "0.75 eV": 33, "1 eV": 30, "1.25 eV": 28, "1.5 eV": 24, "2 eV": 17, "3 eV": 13, "5 eV": 11}, "colour_CIELAB": {"L*": 76, "a*": -1, "b*": 1, "C*": 1}, "sunlight_absorbed_by_an_opaque_piece_percent": 44, "daylight_through_a_10_nm_film_percent": 25, "width_of_hyperbolic_range_eV": 0.0, "absorption_of_a_small_sphere_in_water_um2_per_um3": {"400 to 700 nm": 16, "700 to 1350 nm": 5.9}, "mean_interband_ε2_from_800_to_2500_nm": 31}, "structure": {"cell": {"a": 2.887, "c": 7.811}, "sites": [["Ti", "2g", 0, 0, 0.2566], ["Au", "1c", 0.5, 0.5, 0], ["Ga", "1d", 0.5, 0.5, 0.5]], "relaxed_in": "r²SCAN", "starting_structure": "a calculated one from the Alexandria database"}, "ground_state": {"method": "r²SCAN", "program": "dft", "energy_above_hull_meV_per_atom": 20, "magnetic_order": "antiferromagnetic", "kind_of_order_is_decided_in_this_method": false}, "notes_on_the_results": {"notes": ["The free electrons' plasma energy is 4.27 eV (4.9 across c and 2.7 along c). The plasmon is given for light polarised across c, where the crystal conducts best. That polarisation's ε₁ first rises through zero at 1.17 eV, but with an ε₂ of 23 that is too damped to count as a plasmon. The lowest zero that is sharp, or has little loss, is the plasmon at 13.46 eV.", "Up to 8 eV, the mean ε₂ of the transitions between bands has a local peak of 15 at 5.6 eV. For light polarised across c, the ε₂ of the transitions between bands is already over 1 at 0.3 eV, the lowest energy that is looked at, so no onset is given. A clear window, in which it stays under 1 just above the plasmon, is looked for only where the plasmon lies under 5 eV.", "At 633 nm, by axis, ε is 4.5 + 18i across c and −0.42 + 14i along c.", "The absorption of a small sphere of it in water has no strong, clear peak between 0.5 and 5 eV, but rises to 39 μm² per μm³ by 5 eV. The sphere's plasmon needs ε₁ near −3.5 and a small ε₂.", "From 2.74 eV to 3.64 eV, ε₁ is negative for one polarisation and positive for another, and that is the widest of several such stretches. But to count as hyperbolic it has to be larger in size than ε₂ in both, and no such range is 0.05 eV wide. Within that stretch it comes nearest at 3.04 eV, where ε is −4.0 + 15i across c and 3.2 + 8.2i along c.", "The remaining notes are on the crystal's structure and ground state.", "The magnetic order is undecided, since the lowest states are too close to rank with confidence."]}, "run_times": {"this_property": ["r²SCAN single point with independent-particle optics (8 atoms, 1,536 k-points, 768-point k-mesh for the optics, 118 bands, k·p interpolation between the k-points, spin-polarised): 63 s on 16 vCPUs (AMD EPYC)."]}}